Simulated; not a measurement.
{"step": "MoHCp(CO)3* → MoH(CO)3* + (Cp)*", "covered_by": "H*, 20 in the cell, or 11.4 a nm²", "abbreviations": {"Cp": "cyclopentadienyl, C5H5"}, "face": "Mo(110)", "about": "Part of a network of reactions for the thermal atomic layer deposition of Mo on itself. The slab was cut from the crystal at rev-vdW-DF2's lattice (a = 3.149 Å), and is 6.7 Å thick, with its lowest 50% of atoms held. In rev-vdW-DF2's tests of this slab with Cl, CO and an adatom, a finer k-mesh than the energies' moved an energy of adsorption by up to 0.03 eV (1.5%), a wider cell (where the site was the same) by 0.02 eV (0.8%), and more held layers by 0.02 eV (0.9%), where the percentages are of those energies' mean size. ", "method": "Plane-wave PAW DFT in our DFT code. rev-vdW-DF2 made the structures and vibrations, from starts that learned potentials proposed, and r²SCAN+rVV10, optB88-vdW and RPBE are single points on those structures. optB88-vdW is close kin to rev-vdW-DF2, so their agreement shows little. RPBE has no dispersion, so it binds large fragments too weakly, to the slab and to each other. A star marks what is adsorbed. Energies are electronic, with no zero-point energy unless they say so. PET-MAD ran with D3 dispersion. The slab is Mo100, with its lowest 50 atoms held, in a cell of 1.75 nm² by 25 Å, with a dipole correction. Its k-mesh is 2×2 shifted for structures and 3×3 for energies, which are extrapolated from a Gaussian smearing of 0.2 eV. Each energy had a search for lower electronic states. rev-vdW-DF2's also tested for a magnet, and the other methods have spin only where it found one. In a bond or a structure the slab's atoms are marked (s) and the layer's (l), and z is from the slab's highest atom under the layer alone. Atoms count as bonded within 1.22 times the sum of their covalent radii plus 0.1 Å, and hollows of different stacking aren't told apart. Wavenumbers are with the slab held still, so by the reduced mass the stretch of a bond to one of its atoms is too low, by up to about half where that atom is much the lighter. The layer is held still too, so the stretch of a heavy atom's bond to one of its light atoms can be several times too low. The layer's copies are spectators, and whatever the equation names is added to them. Every structure has that same count, which stay whole on the slab but are arranged anew, and its energy is taken against the layer alone, as its own search arranged it, which needn't be the lowest way. What is added can squeeze the spectators into the rest of a small cell, which can cost more than on a wide face at this coverage. Only a metal atom that is added, bare or in a complex, may bond to spectators, and not if one of its ligands is their like. Any other bond to one counts as another species, and so as another step. Whether such a layer would form, or last at a process's temperature, isn't tested here. Each reactant and product is at its lowest found, in a cell of its own with the whole layer. But MoHCp(CO)3* was sought by landing the free molecule, so a lower form may lie behind a barrier. A path may pass through such a form, and the values still count from the given one.", "the_layer_alone_in_rev-vdW-DF2": {"copies_by_their_bonds": {"H to 3 Mo": 20}}, "search": "The learned potential PET-MAD began 64 scans, and refined the lowest.", "known_errors": ["Against 15 barriers of small molecules on Ru, Rh, Ir and NiAl, derived from measurements (three are those of functionals that match molecular beams, one of them RPBE), the mean absolute error was 0.41 eV (46% of the mean size) in rev-vdW-DF2, 0.50 (55%) in r²SCAN+rVV10, 0.35 (39%) in optB88-vdW and 0.16 (18%) in RPBE. On average rev-vdW-DF2 put the 7 from the gas 0.56 eV (77%) too low, the 5 splittings on the surface 0.29 eV (31%) too low and the 3 recombinations 0.28 eV (22%) too high. In rev-vdW-DF2, 29 differences between them of over 0.2 eV (0.87 on average) were 58% off, and 86% had the right sign. So rev-vdW-DF2 missed our pass mark (0.2 eV and 25%, with differences under 50% off and 85% right in sign). RPBE met it. Trends between faces are barely tested. No measured case had a halogen, a precursor or a large ligand, or was on Mo or a silicide.", "In all 26 whole reactions that were checked against tabulated enthalpies (of metal halides, carbonyls and RuO₄), all four methods put the way from the gaseous precursor to the film too far uphill, by a mean 1.6 to 1.9 eV a molecule (47% to 57% of the mean size). Their spread doesn't show this error, and how it's shared among the steps is unknown.", "That check is of clean faces. Among spectators only two values were checked, water's binding among O on Ru and CO's barrier to burning among O on Rh (with 0.44 of a layer, against the measured 0.5), and the mean absolute error was 0.18 eV (20% of the mean size) in rev-vdW-DF2, 0.33 (37%) in r²SCAN+rVV10, 0.18 (21%) in optB88-vdW and 0.27 (30%) in RPBE. These are too few for a pass.", "A lower arrangement may exist. A fragment that is no step's reactant has seldom had such a start.", "Of 161 random states and tops on covered faces, a search twice as long from another seed found one lower by over 0.1 eV for 29 (18%), by 1.12 eV at most, and only a higher one for 25. It found one for 1 of the 2 that had none.", "In 14 random cases with no spin in the narrower cells, VASP's r²SCAN+rVV10 gave the saddles' heights over their two ends within 0.008 eV of this program's on average (1.0% of their mean size), and 0.04 eV at worst."], "outcome": "Its barrier is unknown, which doesn't show that the step is slow. DFT converged no saddle on the lowest proposed path, and gave no sound estimate of its top.", "doubts": ["Some of these results are doubtful; see the notes after them."], "notes_on_the_results": {"doubts": ["On PET-MAD 6 of 56 starts of MoHCp(CO)3* broke up, so it may split where it reaches the slab, as most of those starts put it in a ready hole in the layer. Its state is only the lowest that stayed whole.", "In rev-vdW-DF2 1 of 4 starts of MoHCp(CO)3* on the clean face didn't stay as they were. The lowest of those became MoCp(CO)3* + H*, 1.11 eV below the given state, which may be short-lived.", "On PET-MAD 49 of 112 starts of MoHCp(CO)3* on the clean face broke up, so it may split as it lands. Its state is only the lowest that stayed whole."]}, "run_times": ["a search for a fragment's layers with the learned potential PET-MAD (142 atoms): 2,122 s on 16 vCPUs (AMD EPYC).", "anneals by molecular dynamics, and relaxations with a learned potential, and not DFT (120 atoms): 104 s on one shared H100.", "relaxations with a learned potential, and not DFT (120 atoms): 1 s on one shared H100.", "rev-vdW-DF2 relaxation of a slab in our DFT code, 4 runs (120 atoms): 72 to 83 s each on 16 vCPUs (AMD EPYC).", "rev-vdW-DF2 single point on a slab in our DFT code, with a search for lower electronic states, 3 runs (120 atoms): 57 to 734 s each on 16 vCPUs (AMD EPYC).", "a search for a fragment's poses with the learned potential PET-MAD (118 atoms): 1,747 s on 16 vCPUs (AMD EPYC).", "a search for a step's saddles with the learned potential PET-MAD, 2 runs (118 to 138 atoms): 4,676 to 6,089 s each on 16 vCPUs (AMD EPYC).", "a search for a fragment's poses among spectators with the learned potential PET-MAD (138 atoms): 1,315 s on 16 vCPUs (AMD EPYC).", "rev-vdW-DF2 search for a saddle and its ends in our DFT code, with the learned potential PET-MAD choosing the steps (138 atoms): 3,443 s on 16 vCPUs (AMD EPYC).", "r²SCAN+rVV10 single point on a slab in our DFT code, with a search for lower electronic states (120 atoms): 262 s on 16 vCPUs (AMD EPYC).", "optB88-vdW single point on a slab in our DFT code, with a search for lower electronic states (120 atoms): 132 s on 16 vCPUs (AMD EPYC).", "RPBE single point on a slab in our DFT code, with a search for lower electronic states (120 atoms): 77 s on 16 vCPUs (AMD EPYC).", "rev-vdW-DF2 relaxation of a held top in our DFT code, with the learned potential PET-MAD choosing the steps (138 atoms): 1,366 s on 16 vCPUs (Intel Xeon)."]}